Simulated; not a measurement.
{"formula": "GaRuO4", "space_group": "P2_1/c", "property": "dielectric response", "method": {"name": "r²SCAN finite displacements for the vibrations and the Born charges, by forces and Berry phases, and PBEsol+U (U = 3.5 eV on Ru) perturbation theory for the electronic permittivity, at 0 K, in its magnetic order", "program": "dft", "known_error": "In our tests on magnetic insulators, nearly all with a U, PBEsol's electronic permittivity on its own structures was typically 17% above the measured one (17 crystals, whose mean errors ran from 5 to 40%), and in CrN, where it stood in as it does here, both permittivities were about 35% above those of one measured film, but no tested crystal had a moment on a 4d or 5d metal."}, "notes": ["The indices and the reflectance, at normal incidence, hold well below the gap and above the vibrations, and the polarisability is by Clausius and Mossotti's relation. A single permittivity is a mean over directions, and the single index and the reflectance follow from the mean electronic permittivity. The principal indices are listed lowest first, and the birefringence is their spread.", "Tensors have x along a and y in the plane of a and b, and a Born tensor is that of the atom at its site's listed position, with a row for each direction of the field. An element's sites are numbered in the structure's order.", "The listed frequencies are harmonic, at Γ and transverse, with each degenerate set given once. Stability away from Γ wasn't calculated.", "The remaining notes are on the crystal's structure and ground state.", "r²SCAN can choose the wrong magnetic order, or give one to a crystal that really has none."], "caution": "Some of these results are doubtful; see the notes after them.", "values": {"static_permittivity": 30.2, "electronic_permittivity": 11.8, "ionic_permittivity": 18.4, "refractive_index": 3.43, "principal_refractive_indices": [3.123, 3.48, 3.659], "birefringence": 0.537, "reflectance_below_the_gap": 0.301, "electronic_polarisability_Å3_per_formula_unit": 11.6, "static_permittivity_tensor": [[29.4, 0, 2.3], [0, 29.2, 0], [2.3, 0, 32.0]], "electronic_permittivity_tensor": [[10.0, 0, -0.9], [0, 12.1, 0], [-0.9, 0, 13.1]], "born_charges_e": [{"site": "Ga", "mean": 3.95, "tensor": [[4.62, 1.79, 1.09], [0.94, 3.29, -1.32], [1.24, 0.16, 3.93]]}, {"site": "Ru", "mean": 7.31, "tensor": [[5.9, -0.44, -0.58], [1.02, 7.45, 1.29], [-0.31, -0.7, 8.58]]}, {"site": "O1", "mean": -2.57, "tensor": [[-3.26, 1.2, -0.96], [1.33, -2.16, 0.05], [-0.81, -0.11, -2.29]]}, {"site": "O2", "mean": -3.06, "tensor": [[-2.0, -1.1, 0.7], [-1.0, -3.2, 1.94], [0.35, 1.77, -3.97]]}], "infrared_active_frequencies_cm-1": [134, 142, 160, 168, 182, 263, 283, 292, 301, 334, 340, 355, 369, 430, 505, 524, 538, 572, 601, 651, 652], "permittivity_that_each_adds": [0.2, 0.43, 1.52, 0.01, 0.03, 0.7, 1.5, 1.85, 2.46, 1.04, 0.53, 1.7, 0.04, 2.26, 0.18, 0.37, 0.46, 1.72, 1.03, 0.05, 0.37], "other_optical_frequencies_cm-1": [135, 292, 296, 407, 408, 417, 494, 543, 635, 678, 694, 780], "highest_polar_longitudinal_frequency_cm-1": 729}, "structure": {"cell": {"a": 5.458, "b": 4.538, "c": 5.451, "beta": 113.33}, "sites": [["Ga", "2a", 0, 0, 0], ["Ru", "2d", 0.5, 0, 0.5], ["O", "4e", 0.1586, 0.193, 0.3537], ["O", "4e", 0.3502, 0.7015, 0.6594]], "relaxed_in": "r²SCAN", "starting_structure": "a calculated one from the Alexandria database"}, "ground_state": {"method": "r²SCAN", "program": "dft", "energy_above_hull_meV_per_atom": 5, "magnetic_order": "antiferromagnetic"}, "notes_on_the_results": {"notes": ["Perturbation theory here doesn't take r²SCAN with spin, so the electronic permittivity is PBEsol+U's, on the same structure. HSE06 gave no electronic permittivity. The response to a field didn't converge with the k-points of our usual mesh, and no finer one was run. So PBEsol stood in for HSE06, with a U of 3.5 eV on Ru. In our tests PBEsol+U's value was 8 to 34% above HSE06's in seven magnets, and 81% in one with a narrow gap, so it doesn't compare well with another crystal's in HSE06.", "Of the 18.4 that the ions add to the mean permittivity, 2.46 comes from the vibration at 301 cm⁻¹ (kinetic energy 70% O, 18% Ru and 12% Ga), 2.26 from that at 430 cm⁻¹ (66% O and 26% Ru) and 1.85 from that at 292 cm⁻¹ (68% O and 24% Ga). The lowest vibration that adds 0.1 or more is at 134 cm⁻¹ (63% Ga and 33% Ru), and adds 0.20. The polar vibrations' mean frequency, weighted by what each adds and taken over inverse squares, is 287 cm⁻¹.", "The lowest optical vibration's kinetic energy is 63% Ga and 33% Ru, and the highest one's 100% O.", "With so narrow a gap the electronic permittivity can be far off.", "Whether it has a gap depends on its magnetic state, since it is a metal in at least one other that was tried.", "The structure's symmetry forbids piezoelectricity.", "For comparison, the crystal was relaxed again and calculated wholly in PBEsol, with a U of 3.5 eV on Ru. Its volume there is 0.1% larger. That gives a mean electronic permittivity of 11.82 and a static one of 27.1, with the lowest vibration at 126 cm⁻¹. That relaxation, and any run in PBEsol with phonons or Berry phases, count in this record's times, but not in its values.", "The remaining notes are on the crystal's structure and ground state.", "Without a U, the gap in r²SCAN of a compound with moments on an open d shell can be several times too narrow.", "The ground state leaves out spin–orbit coupling, which is strong on Ru, and can change or remove the moments, and with them the order and any gap."]}, "run_times": {"this_property": ["r²SCAN finite-difference Γ-point phonons with their ground state (24 atoms, 168 k-points, spin-polarised): 29 min on 16 vCPUs (AMD EPYC).", "r²SCAN single point with Berry-phase polarisation, 19 runs (24 atoms, 224 k-points, spin-polarised): 2.0 to 4.4 min each on 16 vCPUs (AMD EPYC), summing to 71 min.", "HSE06 single point (24 atoms, 36 k-points, spin-polarised): 7.0 min on 16 vCPUs (AMD EPYC).", "HSE06 DFPT permittivity and Born charges with their ground state (24 atoms, 36 k-points, spin-polarised): 49 min on 32 vCPUs (AMD EPYC).", "PBEsol+U single point (24 atoms, 50 k-points, spin-polarised): 27 s on 4 vCPUs (AMD EPYC).", "PBEsol+U single point, 3 runs (24 atoms, spin-polarised): from 26 s (144 k-points) to 32 s (192 k-points) on 16 vCPUs (AMD EPYC), summing to 86 s.", "PBEsol+U single point with band energies, 5 runs (24 atoms, spin-polarised): from 22 s (144 k-points, bands at 15 k-points) to 48 s (144 k-points, bands at 70 k-points) on 16 vCPUs (AMD EPYC), summing to 3.3 min.", "PBEsol+U DFPT permittivity and Born charges with their ground state (24 atoms, 168 k-points, spin-polarised): 23 min on 16 vCPUs (AMD EPYC).", "PBEsol+U relaxation (24 atoms, 80 k-points, spin-polarised, 6 steps): 59 s on 16 vCPUs (AMD EPYC).", "PBEsol+U DFPT Γ-point phonons, permittivity and Born charges with their ground state (24 atoms, 144 k-points, 1,728-point k-mesh for the field's response in a reduced basis, spin-polarised): 36 min on 32 vCPUs (Intel Xeon).", "Together these used 82 vCPU-hours."]}}